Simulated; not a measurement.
{"defect": "a vacancy of O", "passivant": "Cl", "place": "0.9 Å into the amorphous SiO₂ from interface 1, the Si face, (0001), of 4H-SiC under nitrided SiO₂", "stack": "nitrided SiO₂ on the polar faces of 4H-SiC", "series": ["the passivants of one O vacancy (at O268, a vacancy of O) in a stack of nitrided SiO₂ on the polar faces of 4H-SiC, by the passivant"], "model": "The clean cell has 283 atoms and is 11.1 × 11.1 Å in the plane. It repeats 15 Å of 4H-SiC and 12 Å of amorphous SiO₂, with no vacuum. In the plane the 4H-SiC has r²SCAN's lattice constant (a = 3.078 Å). The film is one small, fully bonded network of about 2.3 g/cm³, which stands in for the glass. It has five N atoms near interface 1, but its band edges and permittivity are taken as the pure oxide's. Interface 1 has six Si–O and five Si–N bonds to the film, with one C adatom on three Si. Interface 2 has three C–Si and three C–O bonds to the film, with eight threefold N atoms in place of C. The cell is one of 48 networks that were annealed by switching bonds under a model of springs, with three H atoms on chosen sorts of site. The learned potential PET-MAD relaxed the lowest, and r²SCAN chose among eight for a low energy, a clean gap, a small field in the channel and a usual density. The cell was aged until 47 anneals and pushes with PET-MAD proposed nothing that r²SCAN put 0.01 eV lower. r²SCAN then relaxed its atoms and its period. A real interface has many local structures, and this is only one.", "method": "Plane-wave PAW DFT in our DFT code, with waves that fade out about a cutoff of 510 eV and end at 561, the one k-point (¼, ¼, ¼) and 0.01 eV of Gaussian smearing. The meta-GGA r²SCAN and the screened hybrid HSE06 each relaxed all the atoms, at a fixed lattice. The learned potential PET-MAD, which knows no charge, relaxed 48 starts of the bare defect and 48 with the passivant, and proposed their forms. Rough neutral single points, and then the relaxed states' orbitals, suggested which charges could be stable with the Fermi level between about -1.6 and 4.7 eV on HSE06's scale below. No charge past ±4 was tried, nor past ±2 in a cell that differs from the clean one only by an O atom or an added H. r²SCAN relaxed the likeliest forms, and any that were built by rule, with the charge +2, +1 or 0 when bare and +1, 0 or −1 with the passivant. In each charge that the bare defect or the passivated one held, it also relaxed any new form among the lowest two that another learned potential found from those forms and 32 or more distortions. For the bare and the passivated defect that search had two rounds, whose starts and forms are counted together, repeats included. The second had more and other distortions, and handed up to twice as many forms to r²SCAN. HSE06 relaxed the lowest of them, and further starts. Each charge's lowest state was then solved again with a free spin and a search for lower electronic states. A charge counts only if it stays at the defect, and its periodic images are removed by this study's own solution of Komsa and Pasquarello's model for layered dielectrics. The single points are only of the charges that HSE06 holds. So small a cell can't show a shallow level. A layer's band edges are calculated apart, in the same functional on a k-mesh, and lined up by the potential at its inner atoms. They are the bulk material's, and lack a thin layer's confinement, though a monolayer's are those of the lone sheet. A crystal's have r²SCAN's shift from spin–orbit coupling, which nothing else has, and a glass's lie in the tails of its bands. No energy has vibrations or temperature.", "known_errors": "Against 10 measured activation energies of H₂'s reaction with dangling bonds and of the H's loss, with zero-point terms, HSE06 was 0.35 eV off on average (16% of their size). That missed our marks, but beat predicting no change between like cases. The others' mean misses were: HISS 0.36 eV (17%), r²SCAN 0.39 eV (18%). At the Si and Ge of a channel, its barriers counted from H₂ in the gas were on average 0.33 eV too low (21%), and its energies to free an H atom 0.48 eV too high (18%). Some of the measured barriers count from H₂ dissolved in the oxide, which could move that first error by 0.1 eV (6%) either way. Those are all in Si, SiGe, SiC or SiO₂, and no other material's, passivant's or step's energy was checked. r²SCAN's anharmonic X–H stretches were on average 2.6% from 12 measured ones, some of them on free surfaces. That failed our check, as it did no better between like cases than predicting no change. Against 10 measured levels of dangling bonds at Si and SiC under SiO₂, HSE06 was 0.58 eV off on average (28% of the gap). That failed our check, as it did no better between like cases than predicting no change. On Si its +1/0 levels were on average 0.31 eV too low (28%), and its 0/−1 levels 0.13 eV too high (12%). On SiC those of a C adatom over a second-layer C, which may not be the measured centre, were 2.01 eV too high (62%). On the hollow site, which was tried afterwards, its +1/0 level was 0.43 eV too low (13%), and its 0/−1 level 0.92 eV too high (28%). Against 46 measured levels of main-group defects in bulk crystals, placed in the middle of such stacks' channels, HSE06 gave a value for 43, and was 0.13 eV off on average (7% of the gap). That missed our marks, but beat predicting no change between like cases. Against 24 measured levels of transition metals placed likewise, HSE06 was 0.18 eV off on average (13% of the gap). That passed our check. Against 9 measured levels in insulators, which are less surely assigned, HSE06 gave a value for 7, and was 0.54 eV off on average (8% of the insulator's calculated gap), mostly too low. That missed our marks, but beat predicting no change between like cases. Against 36 measured valence offsets at insulators, HSE06 was 0.73 eV off on average (36% of their size), mostly too low. That missed our marks, but beat predicting no change between like cases. HSE06's isotropic hyperfine couplings were a median of 22% from 9 measured ones. That missed our marks, but beat predicting no change between like cases. A 4×4 k-mesh moved r²SCAN's formation energies of seven defects by up to 0.03 eV (about 1%) in a stack on Si that is 12 Å wide, and a Si vacancy's by 0.18 eV (about 5%) in one of 11 Å. The search for forms had one round unless the method says two, and it can miss a lower one, above all in a glass. After one round, a harder search put some charge over 0.1 eV lower in r²SCAN in 18 of 70 random defects, by 0.55 eV on average (19% of those formation energies) and up to 1.3. After two, a third round did so in 8 of 50 others, by 0.47 eV on average (23% of those formation energies) and up to 1.0. A state with fewer than two unpaired electrons had our DFT code's light search for lower electronic states, and its standard one lowered none of 180 such states. In 139 defects, VASP's r²SCAN levels on the same structures differed by 0.02 eV on average (0.8% of the first layer's HSE06 gap). In 73 cases drawn at random, a wider search from another seed found a passivated form over 0.1 eV lower in r²SCAN for 21, by up to 3.44 eV (74% of its binding energy). In 69 cases, VASP's r²SCAN binding energy on the same structures differed by 0.03 eV on average (0.5%).", "notes": ["Bare: The defect may have further levels in its own layer's wider gap, since a charge whose orbital lies in the bands of 4H-SiC can't be kept on it here.", "With the passivant: The defect may have further levels in its own layer's wider gap, since a charge whose orbital lies in the bands of 4H-SiC can't be kept on it here."], "conventions": "Edges, levels and orbitals count from each functional's own valence edge of 4H-SiC, where that layer comes nearest to the bare defect. A built-in field makes that edge vary with depth, which moves any energy that changes the charge. A binding energy is what it takes to remove the passivant, and a reaction energy is negative where passivation gives energy off. An energy at an edge or at mid-gap has the Fermi level there in 4H-SiC, and each defect in its lowest held charge. Atoms keep their numbers in the clean stack, added ones follow those, and z runs across the layers. Each near atom is at its periodic image nearest the defect, so a bond may cross the cell's edge. An IAO charge is an atom's charge in our DFT code's intrinsic atomic orbitals.", "band_edges_eV": {"HSE06": {"4H-SiC": {"valence": 0.0, "conduction": 3.13}, "amorphous SiO₂": {"valence": -2.55, "conduction": 4.92}}, "HISS": {"4H-SiC": {"valence": 0.0, "conduction": 3.67}, "amorphous SiO₂": {"valence": -2.93, "conduction": 5.61}}, "TASK": {"4H-SiC": {"valence": 0.0, "conduction": 2.96}, "amorphous SiO₂": {"valence": -2.39, "conduction": 6.11}}, "r²SCAN": {"4H-SiC": {"valence": 0.0, "conduction": 2.6}, "amorphous SiO₂": {"valence": -2.12, "conduction": 4.25}}, "G₀W₀ from HSE06, in the bulk crystal, on HSE06's scale, with no like correction to the defect's levels": {"known_error": "G₀W₀'s edges aren't shown to be better than the hybrids'. It has no vertex terms or vibrations, its gap of Si is 1.41 eV, or 26% over the 1.12 measured at room temperature, and a start from r²SCAN made seven crystals' gaps 6 to 15% narrower.", "4H-SiC": {"valence": -0.68, "conduction": 3.01}}}, "binding_energy_eV": {"against a free Cl atom": {"with both in charge +1": {"HSE06": 4.55, "HISS": 4.72, "r²SCAN": 4.65}, "with both in charge 0": {"HSE06": 1.88, "HISS": 2.02, "r²SCAN": 2.25}, "at the valence edge": {"HSE06": 4.09, "HISS": 3.91, "r²SCAN": 4.39}, "at mid-gap": {"HSE06": 3.01, "HISS": 3.23, "r²SCAN": 3.09}, "at the conduction edge": {"HSE06": 1.89, "HISS": 2.03, "r²SCAN": 2.25}}}, "reaction_energy_at_mid-gap_eV": {"exchanging atoms with Cl₂ molecules": {"HSE06": -1.71, "HISS": -2.02, "r²SCAN": -1.79}, "from HCl, giving off 1/2 H₂": {"HSE06": -0.73, "HISS": -1.0, "r²SCAN": -0.82}}, "effect on the gap of 4H-SiC": {"bare, it has a deep level in the gap; with the passivant, it has a deep level in the gap": ["HSE06", "HISS"], "bare, it is neutral across the gap; with the passivant, it has a deep level in the gap": ["TASK", "r²SCAN"]}, "lowest_held_charges_as_the_Fermi_level_rises_through_that_gap": {"bare": {"HSE06": ["+2", "0"], "HISS": ["+2", "0"], "TASK": ["0"], "r²SCAN": ["0"]}, "passivated": {"HSE06": ["+1", "0", "−1"], "HISS": ["+1", "0", "−1"], "TASK": ["+1", "0"], "r²SCAN": ["+1", "0"]}}, "charge_transition_levels_eV": {"bare": {"+2/+1, which are never the lowest together in HSE06": {"HSE06": 0.46, "HISS": 0.8, "TASK": -0.06, "r²SCAN": 0.01}, "+2/0": {"HSE06": 0.25, "HISS": 0.57, "TASK": -0.24, "r²SCAN": -0.13}, "+1/0, which are never the lowest together in HSE06": {"HSE06": 0.03, "HISS": 0.34, "TASK": -0.41, "r²SCAN": -0.26}}, "passivated": {"+1/0": {"HSE06": 2.7, "HISS": 3.04, "TASK": 2.33, "r²SCAN": 2.14}, "0/−1": {"HSE06": 3.12, "HISS": 3.67, "TASK": 3.1, "r²SCAN": 2.74}}}, "agreement_of_the_functionals": {"spread_of_the_binding_energy_at_mid-gap": "0.22 eV, or 7% of HSE06's binding energy", "all_give_the_reaction_with_the_elements_one_sign": true}, "bare_at_mid-gap_in_HSE06": [{"charge": "0", "net_spin_moment_mu_B": 0, "atoms": [{"atom": "Si199", "bonds_angstrom": {"O266": 1.612, "O251": 1.662, "N188": 1.749, "Si175": 2.449}, "bond_angles_degrees": [94.5, 98.9, 103.6, 109.7, 111.4, 136.8], "iao_charge": 1.33, "iao_charge_in_the_clean_stack": 1.74}, {"atom": "Si175", "bonds_angstrom": {"C159": 1.891, "C160": 1.903, "C157": 1.904, "Si199": 2.449}, "bond_angles_degrees": [92.0, 95.1, 103.2, 108.6, 112.3, 144.2], "iao_charge": 0.7, "iao_charge_in_the_clean_stack": 1.27}], "distances_across_the_defect_angstrom": {"Si199–Si175": 2.45}, "new_bonds_angstrom": {"Si175–Si199": 2.45}, "largest_move_of_a_host_atom_angstrom": {"within 5 Å": 0.31, "beyond": 0.21}, "included_correction_for_periodic_images_eV": 0.0}], "passivated_in_HSE06": [{"charge": "+1", "net_spin_moment_mu_B": 0, "atoms": [{"atom": "Cl284", "bonds_angstrom": {"Si199": 2.183, "Si175": 2.233}, "bond_angles_degrees": [94.7], "iao_charge": -0.11}, {"atom": "Si199", "bonds_angstrom": {"O266": 1.551, "O251": 1.606, "N188": 1.68, "Cl284": 2.183}, "bond_angles_degrees": [95.9, 100.4, 107.2, 112.2, 116.9, 120.1], "iao_charge": 1.63, "iao_charge_in_the_clean_stack": 1.74}, {"atom": "Si175", "bonds_angstrom": {"C160": 1.818, "C159": 1.839, "C157": 1.854, "Cl284": 2.233}, "bond_angles_degrees": [100.9, 102.0, 108.4, 111.3, 115.6, 116.5], "iao_charge": 1.07, "iao_charge_in_the_clean_stack": 1.27}], "distances_across_the_defect_angstrom": {"Si199–Si175": 3.25}, "new_bonds_angstrom": {"Si175–Cl284": 2.23, "Si199–Cl284": 2.18}, "largest_move_of_a_host_atom_angstrom": {"within 5 Å": 0.35, "beyond": 0.25}, "included_correction_for_periodic_images_eV": 0.12, "near_atoms_angstrom": {"Cl284": [0.06, 0.11, 0.22], "Si175": [-0.1, 0.01, -2.0], "Si199": [-0.69, -1.92, 0.55], "O251": [0.45, -2.77, -0.2], "O266": [-0.71, -1.84, 2.09], "C159": [1.22, -1.21, -2.42], "N188": [-2.24, -1.99, -0.1], "C160": [0.4, 1.7, -2.45], "C157": [-1.82, -0.49, -2.45], "O232": [-0.54, 3.08, -0.26], "N187": [-3.14, 0.71, -0.02], "H182": [3.32, 0.91, 0.49], "C181": [3.33, 0.93, -0.6], "Si180": [0.71, -2.93, -1.86], "Si178": [2.23, 2.02, -1.9], "Si220": [-3.49, -0.91, 0.52], "Si170": [-3.1, 0.76, -1.78], "Si169": [-2.26, -2.23, -1.86], "O282": [1.83, 3.07, 0.92]}}, {"charge": "0", "net_spin_moment_mu_B": 1, "atoms": [{"atom": "Cl284", "bonds_angstrom": {"Si175": 2.059}, "iao_charge": -0.27}, {"atom": "Si199", "bonds_angstrom": {"O266": 1.622, "O251": 1.663, "N188": 1.73}, "bond_angles_degrees": [102.8, 111.6, 112.5], "iao_charge": 1.27, "iao_charge_in_the_clean_stack": 1.74}, {"atom": "Si175", "bonds_angstrom": {"C160": 1.853, "C159": 1.865, "C157": 1.891, "Cl284": 2.059}, "bond_angles_degrees": [102.7, 106.7, 108.3, 111.6, 112.4, 114.6], "iao_charge": 1.07, "iao_charge_in_the_clean_stack": 1.27}], "distances_across_the_defect_angstrom": {"Si199–Si175": 3.9}, "new_bonds_angstrom": {"Si175–Cl284": 2.06}, "largest_move_of_a_host_atom_angstrom": {"within 5 Å": 1.25, "beyond": 0.25}, "hirshfeld_spins": {"Si199": 0.6}, "hyperfine_couplings_MHz": [{"atom": "Si199", "isotope": "Si-29", "isotropic": -1079.9, "principal_values": [-1196.2, -1021.9, -1021.6]}, {"atom": "O251", "isotope": "O-17", "isotropic": -69.6, "principal_values": [-89.1, -60.3, -59.4]}, {"atom": "O266", "isotope": "O-17", "isotropic": -33.3, "principal_values": [-59.8, -20.5, -19.6]}, {"atom": "Si177", "isotope": "Si-29", "isotropic": -41.2, "principal_values": [-48.6, -37.7, -37.3]}], "localised_orbitals": [{"eV": 0.92, "spin": "up", "filling": 1.0, "share_on_the_near_atoms": 0.81, "largest_shares": {"Si199": 0.5, "N188": 0.1, "O266": 0.09, "H183": 0.08}}], "included_correction_for_periodic_images_eV": 0.0}, {"charge": "−1", "net_spin_moment_mu_B": 0, "atoms": [{"atom": "Cl284", "bonds_angstrom": {"Si175": 2.045}, "iao_charge": -0.26}, {"atom": "Si199", "bonds_angstrom": {"O266": 1.711, "O251": 1.803, "N188": 1.861}, "bond_angles_degrees": [91.8, 101.4, 101.9], "iao_charge": 0.75, "iao_charge_in_the_clean_stack": 1.74}, {"atom": "Si175", "bonds_angstrom": {"C160": 1.862, "C159": 1.866, "C157": 1.891, "Cl284": 2.045}, "bond_angles_degrees": [102.7, 107.1, 107.9, 111.3, 111.8, 115.5], "iao_charge": 1.07, "iao_charge_in_the_clean_stack": 1.27}], "distances_across_the_defect_angstrom": {"Si199–Si175": 4.18}, "new_bonds_angstrom": {"Si175–Cl284": 2.05}, "largest_move_of_a_host_atom_angstrom": {"within 5 Å": 1.56, "beyond": 0.3}, "localised_orbitals": [{"eV": 2.53, "spin": "both", "filling": 1.0, "share_on_the_near_atoms": 0.78, "largest_shares": {"Si199": 0.52, "H183": 0.08, "O266": 0.08}}], "included_correction_for_periodic_images_eV": 0.14}], "higher_forms_with_the_passivant": {"charge 0": {"HSE06": [{"eV_higher": 0.2, "net_spin_moment_mu_B": 1, "new_bonds_angstrom": {"Si199–Cl284": 2.08}}], "r²SCAN": [{"eV_higher": 0.06, "net_spin_moment_mu_B": 1, "new_bonds_angstrom": {"Si199–Cl284": 2.08}}, {"eV_higher": 0.26, "net_spin_moment_mu_B": 1, "new_bonds_angstrom": {"Si199–Cl284": 2.08}}]}, "charge −1": {"r²SCAN": [{"eV_higher": 0.05, "net_spin_moment_mu_B": 0, "new_bonds_angstrom": {"Si199–Cl284": 2.07}}]}}, "run_times": ["r²SCAN relaxation in our DFT code, 14 runs (282 to 283 atoms): 42 to 236 s each on 16 vCPUs (AMD EPYC).", "search of the defect's forms with the learned potential PET-MAD, 4 runs (282 to 283 atoms): 297 to 423 s each on 16 vCPUs (AMD EPYC, Intel Xeon).", "r²SCAN single point with a search for lower states in our DFT code, 4 runs (282 to 283 atoms): 93 to 158 s each on 16 vCPUs (AMD EPYC).", "r²SCAN rough single points on the proposed forms in our DFT code, 4 runs (282 to 283 atoms): 26 to 109 s each on 16 vCPUs (AMD EPYC, Intel Xeon 6975P-C).", "relaxations with a learned potential, and not DFT, 12 runs (282 to 283 atoms): 7 to 16 s each on one shared H100.", "HSE06 relaxation in our DFT code, 4 runs (282 to 283 atoms): 179 to 448 s each on 16 vCPUs (AMD EPYC).", "HSE06 single point with a search for lower states in our DFT code, 4 runs (283 atoms): 33 to 39 s each on one H100.", "HSE06 single point with a search for lower states in our DFT code, 3 runs (282 atoms): 439 to 588 s each on 32 vCPUs (AMD EPYC).", "HISS single point with a search for lower states in our DFT code, 4 runs (282 to 283 atoms): 47 to 61 s each on one H200.", "TASK single point with a search for lower states in our DFT code, 4 runs (282 to 283 atoms): 86 to 138 s each on 16 vCPUs (AMD EPYC).", "r²SCAN relaxation in our DFT code, 14 runs (283 atoms): 11 to 27 s each on one H100.", "r²SCAN single point with a search for lower states in our DFT code, 3 runs (283 atoms): 11 to 14 s each on one H100.", "HSE06 relaxation in our DFT code, 4 runs (283 atoms): 14 to 31 s each on one H100.", "HISS single point with a search for lower states in our DFT code, 3 runs (283 atoms): 48 to 49 s each on one H100.", "TASK single point with a search for lower states in our DFT code, 3 runs (283 atoms): 11 to 15 s each on one H100."]}